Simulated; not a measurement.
{"defect": "a dangling bond on N, backed by two Si", "passivant": "H", "place": "0.4 Å into the amorphous Si₃N₄ from interface 1, Si₃N₄ under SiO₂", "stack": "SiO₂ on Si₃N₄", "series": ["one dangling bond's passivants (at H83, a dangling bond on N, backed by two Si) in a stack of SiO₂ on Si₃N₄, by the passivant", "H on the dangling bonds in a stack of SiO₂ on Si₃N₄"], "model": "The clean cell has 264 atoms and is 11.3 × 11.3 Å in the plane. It repeats 14 Å of amorphous Si₃N₄ and 12 Å of amorphous SiO₂, with no vacuum. The two glasses are one small, fully bonded network, of about 2.8 g/cm³ in the nitride and 2.3 in the oxide. 7% of the nitride's atoms are H, which its band edges and permittivity leave out. The cell is one of 48 networks that were annealed by switching bonds under a model of springs, with 11 H atoms on chosen sorts of site. The learned potential PET-MAD relaxed the lowest, and r²SCAN chose among eight for a low energy, a clean gap and a usual density. The cell was aged until 47 anneals and pushes with PET-MAD proposed nothing that r²SCAN put 0.01 eV lower. r²SCAN then relaxed its atoms and its period. A real interface has many local structures, and this is only one.", "method": "Plane-wave PAW DFT in our DFT code, with waves that fade out about a cutoff of 510 eV and end at 561, the one k-point (¼, ¼, ¼) and 0.01 eV of Gaussian smearing. The meta-GGA r²SCAN and the screened hybrid HSE06 each relaxed all the atoms, at a fixed lattice. The learned potential PET-MAD, which knows no charge, relaxed 11 starts of the bare defect and 14 with the passivant, and proposed their forms. Rough neutral single points, and then the relaxed states' orbitals, suggested which charges could be stable with the Fermi level between about -1.6 and 5.1 eV on HSE06's scale below. No charge past ±4 was tried, nor past ±2 in a cell that differs from the clean one only by an O atom or an added H. r²SCAN relaxed the likeliest forms, and any that were built by rule, with the charge +3, +2, +1, 0 or −1 when bare and 0 with the passivant. In each charge that the passivated one held, it also relaxed any new form among the lowest two that another learned potential found from those forms and 32 or more distortions. HSE06 relaxed the lowest of them, and further starts. Each charge's lowest state was then solved again with a free spin and a search for lower electronic states. A charge counts only if it stays at the defect, and its periodic images are removed by this study's own solution of Komsa and Pasquarello's model for layered dielectrics. The single points are only of the charges that HSE06 holds. So small a cell can't show a shallow level. A layer's band edges are calculated apart, in the same functional on a k-mesh, and lined up by the potential at its inner atoms. They are the bulk material's, and lack a thin layer's confinement, though a monolayer's are those of the lone sheet. A crystal's have r²SCAN's shift from spin–orbit coupling, which nothing else has, and a glass's lie in the tails of its bands. No energy has vibrations or temperature.", "known_errors": "Against 10 measured activation energies of H₂'s reaction with dangling bonds and of the H's loss, with zero-point terms, HSE06 was 0.35 eV off on average (16% of their size). That missed our marks, but beat predicting no change between like cases. The others' mean misses were: HISS 0.36 eV (17%), r²SCAN 0.39 eV (18%). At the Si and Ge of a channel, its barriers counted from H₂ in the gas were on average 0.33 eV too low (21%), and its energies to free an H atom 0.48 eV too high (18%). Some of the measured barriers count from H₂ dissolved in the oxide, which could move that first error by 0.1 eV (6%) either way. Those are all in Si, SiGe, SiC or SiO₂, and no other material's, passivant's or step's energy was checked. r²SCAN's anharmonic X–H stretches were on average 2.6% from 12 measured ones, some of them on free surfaces. That failed our check, as it did no better between like cases than predicting no change. Against 10 measured levels of dangling bonds at Si and SiC under SiO₂, HSE06 was 0.58 eV off on average (28% of the gap). That failed our check, as it did no better between like cases than predicting no change. On Si its +1/0 levels were on average 0.31 eV too low (28%), and its 0/−1 levels 0.13 eV too high (12%). On SiC those of a C adatom over a second-layer C, which may not be the measured centre, were 2.01 eV too high (62%). Against 46 measured levels of main-group defects in bulk crystals, placed in the middle of such stacks' channels, HSE06 gave a value for 43, and was 0.13 eV off on average (7% of the gap). That missed our marks, but beat predicting no change between like cases. Against 24 measured levels of transition metals placed likewise, HSE06 was 0.18 eV off on average (13% of the gap). That passed our check. Against 9 measured levels in insulators, which are less surely assigned, HSE06 gave a value for 7, and was 0.54 eV off on average (8% of the insulator's calculated gap), mostly too low. That missed our marks, but beat predicting no change between like cases. Against 36 measured valence offsets at insulators, HSE06 was 0.73 eV off on average (36% of their size), mostly too low. That missed our marks, but beat predicting no change between like cases. HSE06's isotropic hyperfine couplings were a median of 22% from 9 measured ones. That missed our marks, but beat predicting no change between like cases. This stack's HSE06 barrier for holes from amorphous Si₃N₄ into amorphous SiO₂, as a mean over its interfaces, is 0.28 eV (11%) under one laboratory's measurement. At the nitride's K centre (a dangling bond on Si with three N behind it), HSE06 had the neutral's spin on that Si, as measured, at 6 of 6 sites, and the measured negative U at 2 of 6 sites (with no value at 1). The mean of its two levels was 1.22 eV too low (27% of the gap). This is no independent check. A 4×4 k-mesh moved r²SCAN's formation energies of seven defects by up to 0.03 eV (about 1%) in a stack on Si that is 12 Å wide, and a Si vacancy's by 0.18 eV (about 5%) in one of 11 Å. The search for forms had one round unless the method says two, and it can miss a lower one, above all in a glass. After one round, a harder search put some charge over 0.1 eV lower in r²SCAN in 18 of 70 random defects, by 0.55 eV on average (19% of those formation energies) and up to 1.3. After two, a third round did so in 8 of 50 others, by 0.47 eV on average (23% of those formation energies) and up to 1.0. A state with fewer than two unpaired electrons had our DFT code's light search for lower electronic states, and its standard one lowered none of 180 such states. In 139 defects, VASP's r²SCAN levels on the same structures differed by 0.02 eV on average (0.8% of the first layer's HSE06 gap). In 73 cases drawn at random, a wider search from another seed found a passivated form over 0.1 eV lower in r²SCAN for 21, by up to 3.44 eV (74% of its binding energy). In 69 cases, VASP's r²SCAN binding energy on the same structures differed by 0.03 eV on average (0.5%).", "notes": ["The passivated site is the clean stack's own, which was built round this H.", "In each charge the search preferred forms in which the passivant stays as a cap on that atom. One with other bonds can be lower.", "Bare: A level within about 1 eV of an edge of amorphous Si₃N₄ may be that of a carrier which the glass traps by itself, beside the defect.", "With the passivant: No other charge was run, as no form had an orbital at the defect that could take one in that range. This cell can't show a shallow level."], "conventions": "Edges, levels and orbitals count from each functional's own valence edge of amorphous Si₃N₄, where that layer comes nearest to the bare defect. A built-in field makes that edge vary with depth, which moves any energy that changes the charge. A binding energy is what it takes to remove the passivant, and a reaction energy is negative where passivation gives energy off. An energy at an edge or at mid-gap has the Fermi level there in amorphous Si₃N₄, and each defect in its lowest held charge. Atoms keep their numbers in the clean stack, added ones follow those, and z runs across the layers. Each near atom is at its periodic image nearest the defect, so a bond may cross the cell's edge. An IAO charge is an atom's charge in our DFT code's intrinsic atomic orbitals.", "band_edges_eV": {"HSE06": {"amorphous Si₃N₄": {"valence": 0.0, "conduction": 4.44}, "amorphous SiO₂": {"valence": -2.42, "conduction": 5.05}}, "HISS": {"amorphous Si₃N₄": {"valence": 0.0, "conduction": 5.27}, "amorphous SiO₂": {"valence": -2.64, "conduction": 5.9}}, "TASK": {"amorphous Si₃N₄": {"valence": 0.0, "conduction": 4.51}, "amorphous SiO₂": {"valence": -2.35, "conduction": 6.15}}, "r²SCAN": {"amorphous Si₃N₄": {"valence": 0.0, "conduction": 3.55}, "amorphous SiO₂": {"valence": -2.19, "conduction": 4.17}}}, "binding_energy_eV": {"against a free H atom": {"with both in charge 0": {"HSE06": 5.02, "HISS": 5.07, "r²SCAN": 4.93}, "at the valence edge": {"HSE06": 5.02, "HISS": 5.07, "r²SCAN": 4.93}, "at mid-gap": {"HSE06": 3.57, "HISS": 3.76, "r²SCAN": 3.41}, "at the conduction edge": {"HSE06": 1.35, "HISS": 1.12, "r²SCAN": 1.63}}}, "reaction_energy_at_mid-gap_eV": {"exchanging atoms with H₂ molecules": {"HSE06": -1.3, "HISS": -1.5, "r²SCAN": -1.07}}, "effect on the gap of amorphous Si₃N₄": {"bare, it has a deep level in the gap; with the passivant, it is neutral across the gap": ["HSE06", "HISS", "r²SCAN"]}, "lowest_held_charges_as_the_Fermi_level_rises_through_that_gap": {"bare": {"HSE06": ["0", "−1"], "HISS": ["0", "−1"], "TASK": ["0", "−1"], "r²SCAN": ["0", "−1"]}, "passivated": {"HSE06": ["0"], "HISS": ["0"], "r²SCAN": ["0"]}}, "charge_transition_levels_eV": {"bare": {"0/−1": {"HSE06": 0.77, "HISS": 1.33, "TASK": 0.32, "r²SCAN": 0.25}}, "passivated": "No deep level was found."}, "agreement_of_the_functionals": {"spread_of_the_binding_energy_at_mid-gap": "0.35 eV, or 10% of HSE06's binding energy", "all_give_the_reaction_with_the_elements_one_sign": true, "all_give_one_effect_on_the_gap": true}, "bare_at_mid-gap_in_HSE06": [{"charge": "−1", "net_spin_moment_mu_B": 0, "atoms": [{"atom": "N82", "bonds_angstrom": {"Si110": 1.67, "Si94": 1.679, "Si125": 1.96}, "bond_angles_degrees": [83.6, 117.8, 140.9], "iao_charge": -1.15, "iao_charge_in_the_clean_stack": -1.03}], "new_bonds_angstrom": {"N82–Si125": 1.96}, "largest_move_of_a_host_atom_angstrom": {"within 5 Å": 0.51, "beyond": 0.19}, "included_correction_for_periodic_images_eV": 0.16}], "passivated_in_HSE06": [{"charge": "0", "net_spin_moment_mu_B": 0, "atoms": [{"atom": "N82", "bonds_angstrom": {"H83": 1.014, "Si110": 1.71, "Si94": 1.712}, "bond_angles_degrees": [110.8, 111.1, 137.4], "iao_charge": -1.03, "iao_charge_in_the_clean_stack": -1.03}, {"atom": "H83", "bonds_angstrom": {"N82": 1.014}, "iao_charge": 0.32, "iao_charge_in_the_clean_stack": 0.32}], "distances_across_the_defect_angstrom": {"N82–H83": 1.01}, "largest_move_of_a_host_atom_angstrom": {"within 5 Å": 0.0, "beyond": 0.0}, "included_correction_for_periodic_images_eV": 0.0, "near_atoms_angstrom": {"N82": [-0.28, -0.41, -0.1], "H83": [0.28, 0.41, 0.1], "Si94": [0.08, -1.04, -1.65], "Si110": [-1.48, -0.63, 1.1], "N28": [1.01, 0.11, -2.53], "N42": [-1.19, 2.18, -1.19], "N45": [-2.32, 0.87, 1.23], "O251": [-0.78, -0.81, 2.54], "Si125": [-2.45, 1.36, -0.42], "O229": [2.25, -1.68, 1.09], "H95": [-1.09, -1.54, -2.38], "O209": [-2.44, -1.82, 0.47], "N33": [1.28, -2.32, -1.58], "O196": [-2.84, 0.17, -1.5], "Si109": [2.56, -1.96, -0.49], "O220": [2.93, 0.86, 1.26], "Si128": [2.58, 0.64, -1.96], "N61": [2.36, 2.1, -1.15], "Si102": [3.12, 2.17, 0.37]}}], "hydrogen's_vibrations_in_r²SCAN": {"charge": "0", "stretches_with_only_that_bond's_atoms_moving_per_cm": [{"bond": "N82–H83", "length_angstrom": 1.016, "with_H": {"harmonic": 3497, "anharmonic_fundamental": 3352}, "with_D": {"harmonic": 2555, "anharmonic_fundamental": 2478}}], "harmonic_modes_of_its_H_with_all_other_atoms_held_per_cm": [448, 1168, 3385], "their_zero_point_energy_eV": {"H": 0.31, "D": 0.219}}, "run_times": ["r²SCAN relaxation in our DFT code, 12 runs (263 to 264 atoms): 37 to 1,018 s each on 16 vCPUs (AMD EPYC, AMD EPYC 9755, Intel Xeon, Intel Xeon 6975P-C, Intel Xeon Platinum 8259CL, Intel Xeon Platinum 8488C).", "search of the defect's forms with the learned potential PET-MAD, 2 runs (263 to 264 atoms): 239 to 263 s each on 16 vCPUs (AMD EPYC).", "r²SCAN single point with a search for lower states in our DFT code, 4 runs (263 to 264 atoms): 89 to 1,705 s each on 16 vCPUs (AMD EPYC, Intel Xeon).", "r²SCAN rough single points on the proposed forms in our DFT code, 2 runs (263 to 264 atoms): 71 to 82 s each on 16 vCPUs (AMD EPYC).", "HSE06 relaxation in our DFT code (264 atoms): 22 s on one H200.", "HSE06 single point with a search for lower states in our DFT code (264 atoms): 29 s on one H200.", "HSE06 relaxation in our DFT code, 6 runs (263 to 264 atoms): 236 to 4,909 s each on 16 vCPUs (AMD EPYC, AMD EPYC 9R45, Intel Xeon, Intel Xeon 6975P-C, Intel Xeon Platinum 8488C).", "HSE06 single point with a search for lower states in our DFT code, 4 runs (263 to 264 atoms): 597 to 2,694 s each on 32 vCPUs (AMD EPYC 9755, Intel Xeon).", "HISS single point with a search for lower states in our DFT code, 3 runs (263 to 264 atoms): 939 to 1,860 s each on 32 vCPUs (AMD EPYC 9755, Intel Xeon).", "HISS single point with a search for lower states in our DFT code (264 atoms): 62 s on one H200.", "TASK single point with a search for lower states in our DFT code, 3 runs (263 to 264 atoms): 92 to 302 s each on 16 vCPUs (AMD EPYC, Intel Xeon).", "relaxations with a learned potential, and not DFT (264 atoms): 8 s on one shared H100.", "r²SCAN displacements of hydrogen in our DFT code (264 atoms): 713 s on 16 vCPUs (Intel Xeon Platinum 8488C)."]}